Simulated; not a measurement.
{"formula": "PtS2", "space_group": "P-3m1", "property": "the gap in a hybrid made for molecules, with unscreened exchange at long range", "method": {"name": "a long-range corrected hybrid, starting from the crystal as relaxed in r²SCAN+rVV10", "program": "dft", "settings": {"hybrid": "LC-wPBE"}, "run_in": "LC-ωPBE", "as_run": ["The DFT code calculated the crystal as relaxed in r²SCAN+rVV10, with no atom moved, in LC-ωPBE, which has no exact exchange at short range and 100% at long range, on PBE."], "in_general": "CAM-B3LYP (Yanai et al., 2004) and LC-ωPBE (Vydrov and Scuseria, 2006) lack a crystal's screening. Spin–orbit coupling and zero-point motion are left out. Allowing for those, in our tests CAM-B3LYP's gaps were 1 to 3 eV too wide in semiconductors and main-group oxides, and LC-ωPBE's 4 to 5, reaching 5 and 7 with partly filled d shells. CAM-B3LYP was within about 1 eV in alkali halides and alkaline-earth fluorides. The DFT code gives the levels and the moments. Our own scripts find the band edges, taking levels between the k-mesh's points from a like hybrid of shorter range."}, "notes": ["The DFT code calculated the crystal as relaxed in r²SCAN+rVV10, with no atom moved, in LC-ωPBE, which has no exact exchange at short range and 100% at long range, on PBE."], "structure": {"cell": {"a": 3.552, "c": 5.127}, "sites": [["Pt", "1a", 0, 0, 0], ["S", "2d", "1/3", "2/3", 0.2391]], "relaxed_in": "r²SCAN+rVV10", "starting_structure": "a measured one from the Crystallography Open Database"}, "values": {"band_gap_by_LC-ωPBE_in_eV": 5.55}, "notes_on_the_results": {"notes": ["Band gap (LC-ωPBE): 5.55 eV, indirect, from Γ to a point near k = (0, 0.28, 0.29). The least direct gap is 6.17 eV, at a point near k = (0, 0.26, 0.28). r²SCAN+rVV10's own gap is 0.78 eV, from a point near k = (0, 0.17, 0.17) to a point near k = (0, 0.28, 0.29), and its least direct gap is 1.03 eV. Here k is in the reciprocal axes of the conventional cell."]}, "run_times": {"this_calculation": ["LC-ωPBE single point (3 atoms, 288 k-points): 59 s on 16 vCPUs (Intel Xeon).", "The DFT code, double-range-separated hybrid single point with band energies (3 atoms, 288 k-points, bands at 3 k-points): 19 s on 16 vCPUs (Intel Xeon).", "Together these used 21 vCPU-minutes."]}}